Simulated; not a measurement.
{"material": "amorphous SiO₂/largely crystalline HfO₂ with an oxide layer of 50% Dy and 50% Po", "family": "dipole layers between amorphous silica and largely crystalline hafnia", "design": {"dopant": "Dy", "codopant": "Po", "share": 50}, "added_cations_1e14_per_cm2": {"Dy": 3.63, "Po": 3.63}, "method": "Learned potentials made this structure. NEP89 quenched the two films, and PET-MAD relaxed them, and then, with every mass set to 25 u, melted the middle of the stack at 5000 K, held it at 3200 K for 4.5 ps, cooled it to 1400 K in 9 ps and then to 100 K, and relaxed it. r²SCAN in our DFT code at 500 eV (PAW, Γ point, dipole correction) then relaxed it for up to 12 steps, towards 0.12 eV/Å. Atoms tagged 0 stayed where the potentials put them, and those tagged 2 moved as one body. The undoped stacks' and crystalline oxides' values were calculated beforehand in our DFT code, with the same PAW files. A threshold shift is the vacuum step of a blank, which is the same stack with a layer of HfO₂, less this stack's. The learned potential is poor for open 4f shells, so it melted Y in place of Dy, and only the DFT relaxation tells the two apart. There Dy is trivalent, with its 4f electrons held in the core, so their levels are left out of the gap.", "check_against_measurements": "This method missed its check: for six elements, differences between mean shifts were 0.32 V off, where 0.25 was allowed and predicting no change gives 0.44. That supports a large change's direction, and not its size. The other quantities are unchecked. Measured with Dy alone, in other stacks: about −0.25 V from a 1 nm cap, of which an unknown share reached the interface (Van Elshocht et al., Journal of Vacuum Science and Technology B 27, 209, 2009). No measured shift was compared for Po.", "limits": "There is no silicon channel, gate metal or fixed charge, and the layer was put at the interface by hand. The potentials have no explicit long-range electrostatics. PET-MAD's energies favour large dipoles more than r²SCAN's do, so it probably exaggerates differences between layers. The slab's free faces can set its gap. The melt's height is fixed by an assumed volume for each oxide, which the added thickness mostly repeats.", "note": "This is one small glass. Its step scatters from glass to glass by 0.6 to 1.2 V, depending on the layer, so only the mean of many is a prediction. A state's shares are as our DFT code divides it among the atoms, and another division would give other shares.", "caution": "Some of these results are doubtful; see the notes after them.", "zero_of_the_shifts": "The blank only adds HfO₂ to HfO₂, which should shift nothing, yet its vacuum step lies 0.26 ± 0.05 V from that of the stack with no layer, for an unknown cause. So the zero of these shifts is unsure by about that much, and those from the blank were mostly more negative than the measured ones.", "threshold_shift_of_all_cells_V": {"mean": -0.681, "standard_error": 0.073, "cells": 126, "mean_from_the_stack_with_no_layer": -0.402}, "r2SCAN": {"vacuum_step_hafnia_less_silica_eV": -2.376, "slab_gap_eV": 3.433, "highest_filled_state_shares": {"O": 0.95, "Si": 0.04, "Hf": 0.0, "Po": 0.0, "Dy": 0.0}, "lowest_empty_state_shares": {"O": 0.47, "Si": 0.0, "Hf": 0.11, "Po": 0.38, "Dy": 0.03}, "threshold_shift_V": 0.431, "largest_force_left_eV_per_angstrom": 0.121, "dopants": {"Dy": {"effective_coordination_number": 6.68, "oxygen_bond_angstrom": 2.309, "share_of_its_oxygens_on_Si": 0.36, "share_of_its_oxygens_on_Hf": 0.6}, "Po": {"effective_coordination_number": 3.67, "oxygen_bond_angstrom": 2.094, "share_of_its_oxygens_on_Si": 0.14, "share_of_its_oxygens_on_Hf": 0.64}}, "Si_O_Si_bridges": 45, "oxygens_on_one_Si": 7, "O_O_bonds": 0}, "structure_from_the_learned_potentials": {"cell_angstrom": [10.5, 10.5, 29.0], "elements": "O O O O O Si Si O Si Si Si Si O O O O O O Si O O O Si O Si Si O Si Si O O O O O O Si O O O O Si O O O O Si Si Si O O O Si Si Si O O O O O O O Si O O O Si O O Si Si O O Hf Hf O Hf Hf O Hf O O O O O Hf O O O O Hf O O Hf Hf Hf Hf Hf O Hf O O Hf Hf O O O O O O O O Hf O O Hf O Hf O O O O O Hf O O Hf O O O O O Hf O O O O Hf O Hf O O O Hf O Po Po O O O Dy O Dy Dy O O Po O O O O O O O Po O Dy", "tags": "1110001010101101001111000100110001011100111010110101001111011100011100002121211222111211111221211111222121112222222222212111111221222111211212221111111111111111111111", "positions_angstrom": [[7.435, 0.389, 9.853], [0.94, 7.971, 9.222], [9.108, 1.873, 11.661], [3.056, 2.138, 5.164], [9.836, 2.84, 7.456], [6.588, 8.017, 8.413], [10.258, 6.476, 12.344], [6.633, 6.939, 7.209], [2.564, 8.191, 9.188], [5.746, 5.693, 6.721], [7.853, 2.142, 12.677], [9.728, 3.36, 5.902], [9.682, 10.0, 10.394], [4.399, 2.005, 12.011], [7.892, 8.933, 8.259], [5.42, 2.568, 9.662], [4.562, 0.267, 6.331], [6.863, 2.815, 7.397], [7.706, 7.206, 10.944], [1.07, 0.908, 11.692], [6.956, 0.717, 12.473], [6.441, 7.403, 9.841], [1.737, 2.535, 5.997], [1.404, 1.349, 7.074], [3.181, 6.99, 6.577], [0.007, 6.649, 9.546], [0.522, 5.616, 8.406], [4.098, 9.515, 7.198], [9.974, 0.465, 11.693], [6.11, 5.656, 13.774], [2.936, 9.624, 8.349], [5.341, 8.984, 8.087], [10.031, 4.957, 6.027], [5.87, 8.881, 14.937], [1.696, 6.51, 6.175], [1.741, 1.938, 10.604], [7.038, 5.734, 11.334], [9.8, 10.284, 13.161], [3.284, 7.019, 8.211], [5.412, 4.876, 8.082], [4.55, 1.453, 10.498], [0.578, 1.996, 9.495], [8.941, 7.039, 9.743], [1.871, 3.975, 6.766], [7.224, 8.791, 11.603], [6.883, 3.196, 5.802], [2.474, 7.936, 12.407], [3.595, 3.371, 12.332], [3.531, 8.483, 6.075], [3.306, 3.43, 13.9], [0.426, 2.668, 5.042], [6.193, 4.859, 12.328], [5.512, 3.273, 8.197], [0.095, 1.511, 8.029], [0.358, 5.893, 10.953], [8.797, 7.115, 12.26], [2.93, 8.016, 10.816], [5.278, 6.72, 16.24], [6.562, 4.777, 5.672], [3.059, 1.345, 9.889], [6.948, 3.422, 12.376], [8.637, 10.106, 9.095], [9.449, 0.382, 7.931], [4.343, 6.039, 5.996], [8.344, 2.953, 5.194], [6.687, 10.236, 11.146], [5.145, 10.464, 10.701], [4.606, 4.612, 11.966], [0.892, 5.282, 6.867], [4.426, 1.811, 5.955], [4.299, 2.592, 7.378], [5.72, 2.302, 5.107], [7.578, 1.844, 23.528], [9.072, 5.536, 17.982], [2.326, 0.7, 23.948], [0.591, 8.821, 19.745], [4.078, 1.85, 23.528], [5.879, 9.261, 20.151], [9.954, 1.327, 17.573], [2.322, 5.954, 23.956], [0.575, 3.103, 21.949], [9.326, 8.393, 23.897], [7.329, 6.405, 19.067], [4.26, 1.735, 18.135], [4.281, 3.051, 19.77], [5.83, 0.7, 23.951], [0.653, 5.066, 18.515], [2.703, 6.639, 16.53], [7.372, 4.069, 18.189], [7.482, 3.006, 19.828], [8.278, 1.505, 18.733], [0.573, 5.629, 22.141], [4.073, 7.104, 23.526], [0.62, 3.576, 19.858], [9.326, 9.761, 22.419], [5.871, 5.435, 17.848], [7.777, 8.196, 19.774], [5.779, 4.297, 20.269], [9.424, 8.698, 16.888], [9.635, 7.455, 18.963], [9.323, 5.952, 23.958], [0.575, 1.846, 23.529], [5.827, 9.765, 22.423], [5.887, 1.751, 19.999], [5.825, 5.956, 23.955], [2.385, 9.712, 20.304], [10.062, 6.736, 16.608], [7.632, 5.932, 16.543], [7.578, 0.378, 22.13], [5.825, 3.142, 23.903], [9.326, 3.138, 23.911], [2.325, 9.767, 22.419], [2.322, 8.395, 23.891], [0.574, 8.355, 21.939], [7.576, 7.101, 23.528], [0.574, 0.382, 22.133], [9.325, 4.511, 22.436], [7.585, 3.101, 21.95], [5.822, 8.396, 23.897], [7.668, 9.07, 17.984], [4.076, 8.356, 21.939], [2.478, 4.19, 20.303], [2.558, 5.808, 18.305], [2.071, 7.423, 19.377], [0.85, 7.696, 12.678], [6.921, 7.009, 15.059], [0.19, 9.879, 18.081], [7.58, 8.35, 21.941], [4.074, 5.628, 22.142], [3.241, 0.156, 15.51], [4.079, 0.382, 22.135], [5.825, 4.516, 22.433], [2.327, 3.141, 23.903], [6.026, 0.98, 16.159], [1.591, 4.623, 15.632], [8.406, 8.34, 15.128], [0.574, 7.103, 23.525], [4.485, 6.7, 18.953], [3.973, 8.46, 19.702], [9.324, 0.695, 23.949], [9.277, 9.528, 20.397], [7.577, 5.628, 22.142], [2.322, 4.514, 22.432], [4.077, 3.104, 21.946], [1.363, 0.036, 14.287], [0.029, 3.461, 15.087], [9.629, 3.524, 16.929], [10.354, 5.51, 13.627], [5.32, 4.049, 16.138], [7.649, 10.424, 14.618], [4.012, 4.369, 18.238], [3.934, 5.298, 14.854], [1.01, 6.784, 15.02], [9.225, 4.216, 20.221], [2.732, 9.371, 13.141], [4.031, 8.736, 15.887], [0.762, 1.686, 15.918], [2.224, 3.287, 11.405], [8.992, 0.132, 16.272], [0.784, 1.928, 18.961], [0.785, 8.995, 15.462], [4.434, 9.303, 17.842], [8.284, 2.055, 14.21], [4.372, 2.162, 16.126], [3.072, 6.83, 13.471], [6.229, 0.317, 18.331]]}, "structure_after_r2SCAN": {"cell_angstrom": [10.5, 10.5, 29.0], "elements": "O O O O O Si Si O Si Si Si Si O O O O O O Si O O O Si O Si Si O Si Si O O O O O O Si O O O O Si O O O O Si Si Si O O O Si Si Si O O O O O O O Si O O O Si O O Si Si O O Hf Hf O Hf Hf O Hf O O O O O Hf O O O O Hf O O Hf Hf Hf Hf Hf O Hf O O Hf Hf O O O O O O O O Hf O O Hf O Hf O O O O O Hf O O Hf O O O O O Hf O O O O Hf O Hf O O O Hf O Po Po O O O Dy O Dy Dy O O Po O O O O O O O Po O Dy", "tags": "1110001010101101001111000100110001011100111010110101001111011100011100002121211222111211111221211111222121112222222222212111111221222111211212221111111111111111111111", "positions_angstrom": [[7.534, 0.358, 9.894], [0.986, 7.966, 9.252], [9.292, 1.848, 11.521], [3.056, 2.138, 5.164], [9.836, 2.84, 7.456], [6.588, 8.017, 8.413], [10.382, 6.494, 12.382], [6.633, 6.939, 7.209], [2.598, 8.195, 9.153], [5.746, 5.693, 6.721], [8.097, 2.151, 12.586], [9.728, 3.36, 5.902], [9.814, 9.968, 10.341], [4.487, 1.984, 12.017], [7.892, 8.933, 8.259], [5.488, 2.558, 9.665], [4.562, 0.267, 6.331], [6.863, 2.815, 7.397], [7.782, 7.208, 10.932], [1.25, 0.905, 11.632], [7.17, 0.722, 12.484], [6.481, 7.457, 9.873], [1.737, 2.535, 5.997], [1.404, 1.349, 7.074], [3.181, 6.99, 6.577], [0.066, 6.649, 9.562], [0.522, 5.616, 8.406], [4.098, 9.515, 7.198], [10.156, 0.441, 11.626], [6.415, 5.666, 13.579], [2.936, 9.624, 8.349], [5.341, 8.984, 8.087], [10.031, 4.957, 6.027], [6.418, 8.87, 14.655], [1.696, 6.51, 6.175], [1.877, 1.923, 10.516], [7.23, 5.65, 11.127], [9.994, 10.275, 13.078], [3.284, 7.019, 8.211], [5.412, 4.876, 8.082], [4.67, 1.411, 10.507], [0.675, 1.999, 9.459], [9.037, 7.136, 9.811], [1.871, 3.975, 6.766], [7.383, 8.762, 11.643], [6.883, 3.196, 5.802], [2.66, 7.942, 12.294], [3.706, 3.381, 12.24], [3.531, 8.483, 6.075], [3.326, 3.498, 13.787], [0.426, 2.668, 5.042], [6.413, 4.812, 12.18], [5.512, 3.273, 8.197], [0.095, 1.511, 8.029], [0.386, 5.878, 10.971], [8.832, 6.996, 12.408], [3.066, 7.987, 10.721], [5.837, 6.779, 15.968], [6.562, 4.777, 5.672], [3.199, 1.284, 9.857], [7.116, 3.366, 12.248], [8.697, 10.067, 9.097], [9.449, 0.382, 7.931], [4.343, 6.039, 5.996], [8.344, 2.953, 5.194], [6.825, 10.218, 11.205], [5.275, 10.436, 10.784], [4.788, 4.589, 11.95], [0.892, 5.282, 6.867], [4.426, 1.811, 5.955], [4.299, 2.592, 7.378], [5.72, 2.302, 5.107], [8.177, 1.948, 23.32], [9.607, 5.584, 17.74], [2.924, 0.804, 23.739], [1.175, 8.909, 19.554], [4.676, 1.954, 23.319], [6.462, 9.366, 19.954], [10.537, 1.421, 17.402], [2.921, 6.058, 23.747], [1.173, 3.208, 21.74], [9.924, 8.498, 23.688], [7.907, 6.521, 18.751], [4.794, 1.837, 17.955], [4.87, 3.188, 19.565], [6.428, 0.804, 23.742], [1.228, 5.171, 18.314], [3.283, 6.777, 16.314], [7.882, 4.129, 17.954], [8.065, 3.111, 19.617], [8.855, 1.603, 18.54], [1.171, 5.733, 21.932], [4.671, 7.208, 23.317], [1.206, 3.701, 19.658], [9.924, 9.865, 22.21], [6.443, 5.542, 17.563], [8.376, 8.288, 19.573], [6.369, 4.414, 20.079], [9.99, 8.801, 16.731], [10.217, 7.549, 18.809], [9.921, 6.056, 23.75], [1.173, 1.951, 23.32], [6.425, 9.869, 22.214], [6.466, 1.877, 19.8], [6.423, 6.06, 23.746], [2.98, 9.801, 20.1], [10.552, 6.821, 16.472], [8.158, 5.916, 16.22], [8.176, 0.483, 21.922], [6.423, 3.246, 23.694], [9.924, 3.242, 23.702], [2.923, 9.872, 22.21], [2.92, 8.499, 23.683], [1.173, 8.459, 21.73], [8.174, 7.205, 23.319], [1.173, 0.486, 21.924], [9.923, 4.615, 22.227], [8.183, 3.206, 21.741], [6.42, 8.5, 23.689], [8.248, 9.214, 17.827], [4.674, 8.46, 21.731], [3.073, 4.331, 20.084], [3.131, 5.903, 18.092], [2.667, 7.517, 19.166], [1.026, 7.702, 12.618], [7.52, 7.031, 14.714], [0.773, 9.998, 17.924], [8.178, 8.455, 21.732], [4.672, 5.732, 21.934], [3.653, 0.136, 15.263], [4.677, 0.486, 21.926], [6.424, 4.62, 22.224], [2.925, 3.245, 23.694], [6.51, 0.964, 15.987], [2.081, 4.776, 15.595], [8.94, 8.388, 15.03], [1.172, 7.207, 23.316], [5.072, 6.81, 18.702], [4.562, 8.55, 19.493], [9.922, 0.799, 23.74], [9.861, 9.636, 20.195], [8.175, 5.732, 21.933], [2.921, 4.618, 22.223], [4.675, 3.208, 21.737], [1.822, 0.057, 14.23], [0.675, 3.518, 14.92], [10.18, 3.606, 16.705], [10.602, 5.558, 13.678], [5.741, 4.008, 15.835], [8.149, 10.465, 14.503], [4.6, 4.48, 18.005], [4.363, 5.322, 14.631], [1.473, 6.848, 14.888], [9.797, 4.322, 19.997], [2.985, 9.376, 12.969], [4.64, 8.719, 15.711], [1.424, 1.796, 15.81], [2.375, 3.305, 11.265], [9.618, 0.24, 16.074], [1.37, 2.058, 18.78], [1.283, 9.016, 15.398], [5.024, 9.387, 17.628], [8.639, 2.147, 14.076], [4.869, 2.148, 15.945], [3.313, 6.845, 13.322], [6.8, 0.42, 18.166]]}, "notes_on_the_results": {"known_limit": "Where our DFT code holds a lanthanide's 4f shell in the core, it uses pslibrary's PAW files with an added f projector. That projector was set by agreement with VASP, so a repeat in VASP isn't wholly independent. "}, "run_times": ["melt and quench of 2 cells with the learned potential PET-MAD, 64 runs (166 atoms): 2,064 to 7,037 s each on 4 vCPUs (AMD EPYC, Intel Xeon).", "r²SCAN relaxation in our DFT code, 128 runs (166 atoms): 518 to 2,985 s each on 16 vCPUs (AMD EPYC, Intel Xeon).", "HSE06 single point in our DFT code, 4 runs (166 atoms): 875 to 1,582 s each on 16 vCPUs (AMD EPYC, Intel Xeon)."]}